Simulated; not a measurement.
{"material": "amorphous In₄₈Sn₂₀W₂₀Zn₁₂ oxide", "family": "amorphous oxide semiconductors", "design": {"base": "In", "second": "W", "second_percent": 20, "third": "Sn", "third_percent": 20, "fourth": "Zn", "fourth_percent": 12}, "nominal_atomic_percent": {"In": 16.9, "O": 64.79, "Sn": 7.04, "W": 7.04, "Zn": 4.23}, "method": "One cell of this glass, which learned potentials quenched from the melt and DFT then relaxed. One cell's values scatter about the glass's. Springs kept the hot anions from pairing. So fast a quench leaves more disorder than a real glass has, and the composition may really crystallise or unmix. VASP then calculated the cells in r²SCAN+rVV10 at one k-point, without spin. A cell counts as relaxed if no force is over 0.15 eV/Å. A learned potential proposes how the ions follow a strain or a field, and directions in which it slides are pinned. That can leave one cell's modulus a fifth too high. The moduli are Voigt's averages, an upper bound. Neighbours are counted within 1.32 times the cation's usual distance to its three nearest anions, and their means are over the cations. The mean bond length averages each kind of bond's median. The formation energy is from the elements' crystals and molecules, whose runs had their own cutoff and k-meshes, with no correction. The electrons' responses are plain r²SCAN's. ε∞ is from our DFT code, by perturbation theory on a 3×3×3 mesh, with the cells as VASP had relaxed them. The ions' part of κ is VASP's, with Born charges from a finite field at one k-point. The spectrum is VASP's, of independent electrons on a 3×3×3 mesh, with the empty bands raised by HSE06's shift. Tauc's line is fitted where α is 30,000 to 200,000 per cm, and no gap is given where it ends well below the cells' lowest transitions. The index is at 633 nm, from our DFT code's ε∞, with that spectrum's dispersion.", "check_against_measurements": {"summary": "Against measurements on dense films and bulk glasses of oxides and oxynitrides, this method's mean error, and its root-mean-square error in a change, were: density 1% low and 5% (45 cases); Young's modulus 18% low and 21% (29 cases); index 1% high and 3% (34 cases); dielectric constant κ 3% low and 37% (76 cases); Tauc gap 13% low and 23% (31 cases, and 1 with no value). Over amorphous materials of all sorts, they were 1% high and 2% for 50 bond lengths, and 1% high and 13% for 53 coordination numbers. No formation energy or thermal conductivity was compared. Those cases had ε∞ from VASP's finite field at one k-point, so the index and κ with our DFT code's ε∞ haven't been compared with measurements.", "properties": {"density": {"bar": "met", "least_change_taken_as_resolved": "12%"}, "Young's modulus": {"bar": "missed, with an error in a change of 21% (23% among films), against a bar of 11% and 64% for predicting no change", "least_change_taken_as_resolved": "26%"}, "refractive index": {"bar": "missed, with an error in a change of 4.1% among films, against a bar of 3.5% and 19% for predicting no change", "least_change_taken_as_resolved": "7%"}, "dielectric constant κ": {"bar": "missed, with an error in a change of 37% (45% among films), against a bar of 15% and 90% for predicting no change", "least_change_taken_as_resolved": "57%"}, "mean bond length": {"bar": "missed, with an error in a change of 2.7% among films, against a bar of 2% and 22% for predicting no change", "least_change_taken_as_resolved": "4%"}, "mean coordination number": {"bar": "missed, with an error in a change of 13% (15% among films), against a bar of 10% and 69% for predicting no change", "least_change_taken_as_resolved": "17%"}}}, "atoms_in_the_cell": {"In": 16, "O": 63, "Sn": 7, "W": 7, "Zn": 4}, "density_g_per_cm3": 6.719, "youngs_modulus_gpa": 80.081, "mean_coordination": 5.441, "mean_bond_length_angstrom": 2.046, "formation_energy_ev_per_atom": -1.884, "static_dielectric_constant": 17.565, "refractive_index": 2.108, "tauc_gap_ev": 3.263, "bulk_modulus_gpa": 79.007, "shear_modulus_gpa": 30.081, "electronic_dielectric_constant": 4.235, "hse06_gap_between_levels_at_gamma_ev": 3.244, "failures": [], "structure_from_the_learned_potential": {"cubic_cell_side_angstrom": 10.924, "positions_angstrom": {"In": [[9.426, 0.631, 1.404], [6.408, 6.345, 1.857], [0.696, 7.01, 5.102], [8.436, 6.666, 4.343], [7.668, 1.766, 3.953], [9.719, 9.861, 4.87], [10.875, 2.972, 9.553], [3.617, 5.075, 3.908], [9.783, 5.452, 7.27], [1.563, 10.344, 2.384], [4.239, 9.2, 0.779], [9.909, 7.991, 1.735], [4.039, 8.203, 4.019], [0.198, 8.255, 8.195], [6.106, 4.401, 6.77], [7.587, 8.539, 10.358]], "O": [[2.874, 8.696, 2.267], [10.32, 5.957, 1.356], [9.943, 2.292, 4.906], [0.49, 1.586, 2.329], [9.014, 0.856, 10.188], [9.004, 0.186, 6.569], [2.68, 9.142, 7.333], [4.209, 1.663, 5.037], [8.088, 8.548, 5.376], [6.316, 0.195, 5.08], [7.901, 7.837, 2.519], [10.71, 4.105, 3.019], [4.83, 0.203, 10.811], [3.272, 0.738, 2.595], [8.664, 2.447, 2.224], [7.479, 10.391, 0.72], [4.72, 3.881, 2.429], [2.603, 6.759, 4.569], [7.32, 6.01, 6.143], [4.748, 5.633, 0.438], [7.65, 5.459, 0.372], [9.333, 3.599, 10.755], [6.273, 7.867, 8.728], [3.625, 6.507, 8.147], [2.6, 4.858, 10.149], [2.116, 4.058, 7.615], [8.407, 4.024, 7.941], [10.054, 5.619, 5.255], [1.295, 1.862, 10.55], [5.914, 1.431, 2.773], [5.238, 8.047, 6.431], [8.106, 9.647, 8.573], [6.034, 4.981, 8.79], [0.06, 4.948, 9.007], [10.133, 1.887, 8.017], [0.952, 6.475, 7.155], [1.788, 1.367, 6.552], [3.524, 10.055, 4.856], [10.667, 9.924, 1.523], [3.757, 2.615, 0.134], [5.093, 6.536, 3.432], [7.776, 5.111, 3.085], [0.377, 9.029, 6.175], [4.001, 8.53, 9.655], [6.546, 2.765, 10.821], [4.885, 2.554, 7.486], [1.268, 7.123, 9.589], [3.056, 0.798, 8.754], [4.269, 4.385, 5.712], [9.191, 7.327, 7.887], [10.809, 10.236, 8.677], [5.917, 7.962, 0.539], [8.588, 10.85, 3.357], [5.299, 9.723, 2.978], [7.192, 2.653, 5.837], [10.319, 8.009, 3.803], [2.378, 10.392, 0.269], [0.715, 10.843, 4.297], [5.118, 10.396, 7.797], [9.525, 7.985, 10.578], [2.34, 4.763, 1.948], [7.223, 1.178, 8.44], [1.935, 3.263, 4.516]], "Sn": [[1.86, 10.456, 5.923], [7.364, 7.828, 7.058], [9.038, 4.421, 1.685], [6.69, 0.89, 10.425], [7.531, 4.118, 9.796], [6.028, 1.086, 6.804], [3.147, 2.811, 6.387]], "W": [[9.267, 0.161, 8.408], [2.114, 5.639, 8.603], [2.912, 1.018, 10.43], [4.362, 8.79, 7.895], [0.378, 2.655, 3.77], [4.674, 0.531, 3.688], [3.725, 4.237, 0.992]], "Zn": [[8.982, 2.552, 6.645], [10.555, 6.279, 10.428], [7.191, 9.63, 2.677], [5.147, 6.495, 9.668]]}}, "structure_relaxed_by_dft": {"cubic_cell_side_angstrom": 10.889, "positions_angstrom": {"In": [[9.413, 0.619, 1.394], [6.329, 6.337, 1.853], [0.68, 7.018, 5.182], [8.472, 6.595, 4.269], [7.663, 1.736, 3.916], [9.66, 9.776, 4.887], [10.744, 2.848, 9.615], [3.561, 5.066, 3.895], [9.766, 5.408, 7.315], [1.569, 10.298, 2.363], [4.23, 9.166, 0.805], [9.947, 7.965, 1.7], [4.018, 8.198, 4.05], [10.881, 8.196, 8.408], [6.065, 4.319, 6.736], [7.637, 8.363, 10.328]], "O": [[2.844, 8.623, 2.269], [10.264, 5.937, 1.424], [9.915, 2.233, 4.886], [0.507, 1.576, 2.367], [9.253, 1.072, 10.169], [8.9, 0.135, 6.583], [2.706, 9.161, 7.304], [4.161, 1.763, 4.882], [8.007, 8.458, 5.294], [6.219, 0.157, 5.055], [7.918, 7.791, 2.413], [10.599, 4.112, 3.034], [4.831, 0.179, 10.76], [3.277, 0.728, 2.494], [8.652, 2.437, 2.199], [7.553, 10.393, 0.704], [4.623, 3.874, 2.422], [2.571, 6.752, 4.594], [7.232, 5.88, 5.986], [4.661, 5.668, 0.475], [7.565, 5.539, 0.335], [9.288, 3.777, 10.702], [6.26, 7.865, 8.633], [3.61, 6.537, 8.103], [2.628, 4.78, 10.071], [2.138, 4.12, 7.478], [8.322, 4.016, 7.914], [10.032, 5.568, 5.297], [1.341, 1.898, 10.582], [5.936, 1.402, 2.722], [5.158, 8.011, 6.332], [8.154, 9.778, 8.886], [5.955, 4.99, 8.742], [0.11, 4.825, 8.982], [10.158, 1.919, 7.906], [0.871, 6.51, 7.239], [1.768, 1.381, 6.432], [3.48, 10.078, 4.813], [10.658, 9.876, 1.448], [3.836, 2.594, 0.087], [5.039, 6.533, 3.423], [7.685, 5.066, 3.073], [0.309, 8.973, 6.257], [3.998, 8.491, 9.638], [6.589, 2.768, 10.848], [4.873, 2.483, 7.417], [1.297, 7.053, 9.632], [3.039, 0.816, 8.695], [4.266, 4.38, 5.683], [9.003, 7.28, 7.831], [10.848, 10.251, 8.614], [5.917, 7.949, 0.491], [8.571, 10.786, 3.353], [5.273, 9.672, 2.918], [7.184, 2.601, 5.791], [10.283, 7.937, 3.796], [2.383, 10.34, 0.243], [0.685, 10.687, 4.272], [5.174, 10.337, 7.796], [9.628, 7.856, 10.431], [2.213, 4.66, 1.868], [7.242, 1.246, 8.462], [1.929, 3.359, 4.499]], "Sn": [[1.802, 10.393, 5.92], [7.203, 7.644, 6.892], [8.952, 4.413, 1.689], [6.667, 0.885, 10.419], [7.452, 4.153, 9.76], [6.086, 1.033, 6.805], [3.142, 2.806, 6.324]], "W": [[9.292, 0.22, 8.403], [2.111, 5.625, 8.556], [2.925, 1.015, 10.386], [4.358, 8.745, 7.88], [0.379, 2.689, 3.771], [4.652, 0.545, 3.643], [3.648, 4.218, 0.946]], "Zn": [[8.966, 2.58, 6.593], [10.655, 6.06, 10.485], [7.174, 9.572, 2.644], [5.103, 6.512, 9.669]]}}, "run_times": ["r²SCAN response to a field in our DFT code, 4 runs (97 to 102 atoms): 32 to 38 s each on one H100."]}